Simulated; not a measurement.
{"formula": "CsK2Sr2Cl7", "space_group": "C2/m", "property": "refractive index and optical absorption", "method": {"name": "r²SCAN+rVV10 by independent particles, moved to HSE06's gap, without excitons, local fields, phonons or spin–orbit coupling", "program": "dft", "known_error": "In our tests on 54 crystals with direct gaps over 1.2 eV, it missed the refractive index measured below the gap by 3% on average, while Abbe numbers were about a quarter too high, and absorption near the edge was often only half the measured."}, "notes": ["The onsets rest on HSE06's gap, which is too narrow in such halides, and leave out excitons, which lower a real edge and so take back part of that error. In our tests on five, that gap lay from 1.5 eV under the measured edge of absorption to 0.3 above it.", "The remaining notes are on the crystal's structure and ground state.", "The gap of a halide in r²SCAN+rVV10 is typically 25 to 35% too narrow, by our tests."], "structure": {"cell": {"a": 7.947, "b": 7.931, "c": 13.802, "beta": 104.41}, "sites": [["Cs", "2a", 0, 0, 0], ["K", "4i", 0.1105, 0, 0.3608], ["Sr", "4i", 0.4132, 0, 0.7871], ["Cl", "2b", 0, 0.5, 0], ["Cl", "4i", 0.2615, 0, 0.5817], ["Cl", "8j", 0.1714, 0.2549, 0.7975]], "relaxed_in": "r²SCAN+rVV10", "starting_structure": "a calculated one from the Alexandria database"}, "values": {"refractive_index_at_long_wavelengths": 1.57, "electronic_permittivity": 2.46, "refractive_index_at_589_nm": 1.58, "refractive_index_at_589_nm_by_polarisation": {"at 34° from c": 1.58, "along b": 1.58, "at 49° from a": 1.59}, "birefringence_at_long_wavelengths": 0.013, "birefringence_at_589_nm": 0.014, "abbe_number": 46, "onset_of_direct_absorption_at_1_per_μm_eV": 6.2, "onset_above_band_gap_eV": 0.22, "onset_of_direct_absorption_at_10_per_μm_eV": 7.32, "direct_absorption_at_589_nm_per_μm": 0, "efficiency_of_an_ideal_solar_cell_0.5_μm_thick_by_direct_absorption_percent": 0.0}, "ground_state": {"method": "r²SCAN+rVV10", "program": "dft", "energy_above_hull_meV_per_atom": 88, "magnetic_order": "none"}, "notes_on_the_results": {"notes": ["Every transition is moved up by 0.73 eV, which makes the least direct gap 6.08 eV, as in HSE06. The band gap in HSE06 is 5.98 eV, and without phonons nothing is absorbed between the two.", "The transition across r²SCAN+rVV10's least direct gap, at Γ, is weak: its Kane energy 2|p|²/m is 0.79 eV, as a mean over polarisations. The first transition at that point whose mean Kane energy is 1 eV or more lies 0.23 eV higher.", "Some polarisation reaches 1 per μm at 6.12 eV, and at 6.33 eV all of them do, a spread of 0.21 eV. The first polarisation lies along b and the last nearly perpendicular to the ab plane, 90° apart.", "Up to 13 eV, the mean ε₂, smoothed by 0.1 eV, has peaks of 3.6 at 8.5 eV and 3.3 at 10.8 eV."]}, "run_times": {"this_property": ["HSE06 single point with band energies (12 atoms, 16 k-points, bands at 3 k-points): 18 s on 16 vCPUs (Intel Xeon).", "r²SCAN+rVV10 single point with independent-particle optics (12 atoms, 48 k-points, 24-point k-mesh for the optics, 130 bands, k·p interpolation between the k-points): 1.7 min on 4 vCPUs (Intel Xeon).", "r²SCAN+rVV10 single point with independent-particle optics (12 atoms, 48 k-points, 1 k-point for the optics, 49 empty bands): 52 s on 4 vCPUs (Intel Xeon).", "Together these used 15 vCPU-minutes."]}}